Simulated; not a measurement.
{"formula": "Fe3PtAs4", "space_group": "Pm", "property": "band gap", "method": {"name": "HSE06, without phonons or spin–orbit coupling", "program": "dft", "known_error": "In our tests HSE06 closed several narrow gaps, of up to 0.3 eV, and an optical one of 0.75 eV. A zero can also be false where the real crystal has a lower symmetry."}, "notes": ["The run keeps the crystal's symmetry, so it could miss a gap that needs orbitals or charges to order.", "The remaining notes are on the crystal's structure and ground state.", "r²SCAN puts the magnetic metals Cr, Fe and Co too low in energy beside many of their compounds, so one that has been made can seem unstable, most of all where that element is among its competing phases.", "r²SCAN can give a metal moments that are too large, or that the real one lacks, and can choose the wrong order."], "caution": "The crystal's structure or ground state is in some doubt; see the notes after the results.", "values": {"band_gap_eV": 0.0}, "structure": {"cell": {"a": 5.556, "b": 3.549, "c": 6.228, "beta": 89.74}, "sites": [["Fe", "1a", 0, 0, 0], ["Fe", "1a", 0.4997, 0, 0.898], ["Fe", "1b", 0.5133, 0.5, 0.5098], ["Pt", "1b", 0.0143, 0.5, 0.4061], ["As", "1a", 0.3165, 0, 0.2715], ["As", "1a", 0.7971, 0, 0.6289], ["As", "1b", 0.2189, 0.5, 0.788], ["As", "1b", 0.7046, 0.5, 0.1145]], "relaxed_in": "r²SCAN", "starting_structure": "a guess, made by putting other elements into another crystal's structure, and relaxing or resizing it with learned potentials"}, "ground_state": {"method": "r²SCAN", "program": "dft", "energy_above_hull_meV_per_atom": 166, "band_gap_eV": 0.0, "band_gap_with_spin_orbit_eV": 0.0, "magnetic_order": "ferrimagnetic", "kind_of_order_is_decided_in_this_method": false}, "notes_on_the_results": {"notes": ["Neither spin has a gap at the Fermi level in HSE06.", "The remaining notes are on the crystal's structure and ground state.", "The magnetic order is undecided, since the lowest states are too close to rank with confidence.", "Against the structure on which the magnetic orders were first compared, the lowest one's relaxation strains the crystal by up to 1.7% and shifts atoms by up to 0.08 Å."]}, "run_times": {"this_property": ["HSE06 single point with band energies (8 atoms, 128 k-points, bands at 8 k-points, spin-polarised): 1.9 min on 16 vCPUs (AMD EPYC).", "HSE06 single point (8 atoms, 128 k-points, spin-polarised): 82 s on 16 vCPUs (Intel Xeon).", "Together these used 52 vCPU-minutes."]}}